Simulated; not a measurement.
{"formula": "NaLiHSiB3O8", "space_group": "P2_1/c", "property": "effective masses", "method": {"name": "r²SCAN without spin–orbit coupling or phonons, as the bare bands' conductivity masses, averaged over each edge's carriers at 300 K", "program": "The DFT code and BoltzTraP2 26.3.1", "known_error": "We have no test on bands as narrow as its holes', whose masses depend strongly on the functional, and whose real carriers often hop as small polarons, while in our tests the electrons' masses of 12 semiconductors were 8% off HSE06's."}, "notes": ["A carrier's mass is the harmonic mean over directions.", "The distance to the next band is the least at one k-point, among the states within 0.1 eV of the edge.", "A density-of-states mass gives the effective density of states at 300 K, and can lie under the conductivity mass where a band isn't parabolic.", "The remaining notes are on the crystal's structure and ground state.", "The gap in r²SCAN is typically 20 to 30% too narrow, by our tests."], "values": {"electron_mass_mₑ": 0.61, "electron_masses_by_direction_mₑ": {"along c": 0.54, "along b": 0.64, "normal to the bc plane": 0.67}, "electron_density_of_states_mass_mₑ": 0.61, "effective_density_of_conduction_states_at_300_K_per_cm3": 1.2e+19, "conduction_bottom_at": "Γ", "distance_to_the_next_conduction_band_eV": 0.44, "hole_mass_mₑ": 12, "hole_masses_by_direction_mₑ": {"at 7° from [10−1]": 8.8, "at 2° from [101]": 12, "along b": 21}, "hole_density_of_states_mass_mₑ": 8.3, "effective_density_of_valence_states_at_300_K_per_cm3": 6e+20, "valence_top_at": "Γ", "distance_to_the_next_valence_band_eV": 0.0}, "structure": {"cell": {"a": 6.743, "b": 13.808, "c": 7.671, "beta": 124.17}, "sites": [["Na", "4e", 0.028, 0.0081, 0.2451], ["Li", "4e", 0.4587, 0.1994, 0.1296], ["H", "4e", 0.3108, 0.6146, 0.0522], ["Si", "4e", 0.0429, 0.7477, 0.706], ["B", "4e", 0.233, 0.1514, 0.6864], ["B", "4e", 0.3181, 0.6502, 0.5813], ["B", "4e", 0.464, 0.0055, 0.7155], ["O", "4e", 0.029, 0.1536, 0.7101], ["O", "4e", 0.1239, 0.6581, 0.3581], ["O", "4e", 0.1868, 0.222, 0.5235], ["O", "4e", 0.248, 0.0513, 0.6206], ["O", "4e", 0.2743, 0.7159, 0.7069], ["O", "4e", 0.3184, 0.5467, 0.644], ["O", "4e", 0.4537, 0.1734, 0.8844], ["O", "4e", 0.4679, 0.591, 0.1645]], "relaxed_in": "r²SCAN", "starting_structure": "a measured one from the Crystallography Open Database"}, "ground_state": {"method": "r²SCAN", "program": "dft", "energy_above_hull_meV_per_atom": 0, "magnetic_order": "none"}, "run_times": {"this_property": ["r²SCAN single point with band energies, 6 runs (60 atoms, 18 k-points): from 21 s (bands at 40 k-points) to 1.9 min (bands at 320 k-points) on 16 vCPUs (AMD EPYC), summing to 6.0 min.", "BoltzTraP2, band interpolation and Boltzmann transport (60 atoms, 12 bands, 502 irreducible k-points): 25 s on 4 vCPUs (AMD EPYC).", "Together these used 97 vCPU-minutes."]}}